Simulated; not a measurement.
{"formula": "Pr2Co2Al", "space_group": "C2/c", "property": "optical response and colour of a metal", "method": {"name": "r²SCAN", "program": "our DFT code", "known_error": "In our tests on 21 metals, its reflectance near 633 nm missed the measured one by 4 percentage points in the median, but by 19 to 28 in copper, TiN and AuAl₂, and in an earlier test by 38 in VN."}, "notes": ["The spectrum is that of independent particles, without local fields or spin–orbit coupling. The free electrons' damping isn't calculated, but taken as 0.1 eV. The transitions between bands are smeared by 0.1 eV, and their lifetimes, which would smooth peaks and dips, are left out.", "A reflectance is a flat surface's at normal incidence, and the colour is that of its mirror reflection in daylight. They and ε are means over polarisations. The film is free-standing and has that mean ε, and the sunlight is AM1.5G. The sphere is far smaller than the wavelength, and a value for a range is a mean over photon energy.", "These are the figures of the magnetic order that is given, and can change much with that order. The plasma energy and colour can be far off if the moments are false. The 4f electrons of Pr are held in the core, so every transition from or to them is missing.", "The lowest plasmon is taken as the first energy at which ε₁ rises through zero with an ε₂ under 2, or under 5 if that zero is sharp. The strongest peak of energy loss can lie far higher. Over 8 eV ε₁ often grazes zero, so the plasmon can be many eV wide, and another zero could have counted. Its energy hasn't been tested against measurement.", "The remaining notes are on the crystal's structure and ground state.", "A real form can lie above another if it is made at high pressure or temperature. DFT can also misrank two forms, as r²SCAN puts rutile above anatase, and hcp Co above bcc.", "Pr is calculated as trivalent, with its 4f electrons held in the core, so their moment and levels are left out. Its PAW file is pslibrary's, regenerated with an added f projector that was set by agreement with VASP.", "r²SCAN puts the magnetic metals Cr, Fe and Co too low in energy beside many of their compounds, so one that has been made can seem unstable, most of all where that element is among its competing phases.", "r²SCAN can give a metal moments that are too large, or that the real one lacks, and can choose the wrong order."], "structure": {"cell": {"a": 9.459, "b": 5.789, "c": 7.761, "beta": 103}, "sites": [["Pr", "8f", 0.1469, 0.1398, 0.1472], ["Co", "8f", 0.1478, 0.355, 0.5059], ["Al", "4e", 0, 0.6162, 0.25]], "relaxed_in": "r²SCAN", "starting_structure": "a measured one from the Crystallography Open Database"}, "values": {"unscreened_plasma_energy_of_free_electrons_eV": 1.81, "least_unscreened_plasma_energy_over_polarisations_eV": 1.52, "polarisation_of_plasmon_and_onset": "in the direction in which the crystal conducts best", "lowest_plasmon_eV": 12.88, "interband_onset_eV": null, "reflectance_percent": {"450 nm": 60, "550 nm": 59, "633 nm": 60, "650 nm": 60}, "permittivity_at_633_nm": {"ε1": -2.8, "ε2": 25}, "interband_ε2": {"0.5 eV": 70, "0.75 eV": 54, "1 eV": 43, "1.25 eV": 38, "1.5 eV": 34, "2 eV": 25, "3 eV": 13, "5 eV": 6.5}, "plasmonic_quality_−ε1/ε2_at_633_nm": 0.11, "colour_CIELAB": {"L*": 81, "a*": 1, "b*": 0, "C*": 1}, "sunlight_absorbed_by_an_opaque_piece_percent": 39, "daylight_through_a_10_nm_film_percent": 19, "width_of_hyperbolic_range_eV": 0.0, "absorption_of_a_small_sphere_in_water_um2_per_um3": {"400 to 700 nm": 14, "700 to 1350 nm": 4.0}, "mean_interband_ε2_from_800_to_2500_nm": 46}, "ground_state": {"method": "r²SCAN", "program": "our DFT code", "energy_above_hull_meV_per_atom": 105, "magnetic_order_without_4f_moments": "antiferromagnetic"}, "notes_on_the_results": {"notes": ["The free electrons' plasma energy is 1.81 eV (2.2 at 38° from c, 1.6 at 51° from a and 1.5 along b). The plasmon is given for light polarised in the direction in which the crystal conducts best. That polarisation's ε₁ first rises through zero at 0.54 eV, but with an ε₂ of 73 that is too damped to count as a plasmon. The lowest zero that is sharp, or has little loss, is the plasmon at 12.88 eV.", "For light polarised in the direction in which the crystal conducts best, the ε₂ of the transitions between bands is already over 1 at 0.3 eV, the lowest energy that is looked at, so no onset is given. A clear window, in which it stays under 1 just above the plasmon, is looked for only where the plasmon lies under 5 eV.", "At 633 nm, by axis, ε is −7.1 + 24i at 21° from c, −2.0 + 24i along b and 0.71 + 28i at 34° from a. Depending on the polarisation, the reflectance runs from 58 to 63%, a contrast of 5 points.", "The absorption of a small sphere of it in water has no strong, clear peak between 0.5 and 5 eV, but rises to 80 μm² per μm³ by 5 eV. The sphere's plasmon needs ε₁ near −3.5 and a small ε₂.", "From 1.32 eV to 2.01 eV, ε₁ is negative for one polarisation and positive for another, and that is the widest of several such stretches. But to count as hyperbolic it has to be larger in size than ε₂ in both, and no such range is 0.05 eV wide. Within that stretch it comes nearest at 1.64 eV, where ε is −7.2 + 31i at 27° from c and 3.4 + 30i at 40° from a.", "The remaining notes are on the crystal's structure and ground state.", "Another structure of this formula, a measured one (COD 8104101) in space group Immm, lies 6 meV per atom below the crystal."]}, "run_times": {"this_property": ["Our DFT code, r²SCAN single point with independent-particle optics (20 atoms, 250 k-points, 318 bands, k·p interpolation between the k-points, spin-polarised): 5.6 min on 16 vCPUs (AMD EPYC)."]}}